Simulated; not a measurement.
{"formula": "Ba4SbAsBr2", "space_group": "P2/m", "property": "refractive index and optical absorption", "method": {"name": "r²SCAN+rVV10 by independent particles, moved to HSE06's gap, without excitons, local fields, phonons or spin–orbit coupling", "program": "dft", "known_error": "In our tests on 54 crystals with direct gaps over 1.2 eV, it missed the refractive index measured below the gap by 3% on average, while Abbe numbers were about a quarter too high, and absorption near the edge was often only half the measured."}, "notes": ["If p, d or f levels of Sb form a band edge, spin–orbit coupling mixes them, which can brighten a weak or forbidden transition, though not one that parity forbids, and can shrink the spread between polarisations.", "The onsets share the error of HSE06's gap. In our tests on 150 semiconductors to which it gave 1 to 4 eV, HSE06 missed the measured gap by 0.3 eV on average, and was up to about 1 eV too narrow in ionic ones.", "The remaining notes are on the crystal's structure and ground state.", "Without spin–orbit coupling, a narrow gap in r²SCAN+rVV10 of a compound of Sb, Te, Hg or Tl can be too wide as well as too narrow."], "caution": "Some of these results are doubtful; see the notes after them.", "values": {"refractive_index_at_long_wavelengths": 2.45, "electronic_permittivity": 6.0, "refractive_index_at_589_nm": 2.78, "refractive_index_at_589_nm_by_polarisation": {"along b": 2.73, "at 16° from c": 2.82, "at 36° from a": 2.81}, "birefringence_at_long_wavelengths": 0.037, "birefringence_at_589_nm": 0.09, "abbe_number": null, "onset_of_direct_absorption_at_1_per_μm_eV": 1.59, "onset_above_band_gap_eV": 0.15, "onset_of_direct_absorption_at_10_per_μm_eV": 2.15, "direct_absorption_at_589_nm_per_μm": 9.6, "efficiency_of_an_ideal_solar_cell_0.5_μm_thick_by_direct_absorption_percent": 29.0}, "structure": {"cell": {"a": 8.23, "b": 4.877, "c": 8.463, "beta": 110.06}, "sites": [["Ba", "2m", 0.2254, 0, 0.7335], ["Ba", "2n", 0.2296, 0.5, 0.253], ["Sb", "1a", 0, 0, 0], ["As", "1f", 0, 0.5, 0.5], ["Br", "1e", 0.5, 0.5, 0], ["Br", "1g", 0.5, 0, 0.5]], "relaxed_in": "r²SCAN+rVV10", "starting_structure": "a calculated one from the Alexandria database"}, "ground_state": {"method": "r²SCAN+rVV10", "program": "dft", "energy_above_hull_meV_per_atom": 23, "magnetic_order": "none"}, "notes_on_the_results": {"notes": ["Every transition is moved up by 0.36 eV, which makes the least direct gap 1.44 eV, as in HSE06. That is also its band gap.", "The transition across r²SCAN+rVV10's least direct gap, at Γ, is weak: its Kane energy 2|p|²/m is 0.37 eV, as a mean over polarisations. The first transition at that point whose mean Kane energy is 1 eV or more lies 0.84 eV higher.", "Some polarisation reaches 1 per μm at 1.46 eV, and at 1.76 eV all of them do, a spread of 0.30 eV. The first polarisation lies along b and the last perpendicular to the bc plane, 90° apart.", "Up to 8 eV, the mean ε₂, smoothed by 0.1 eV, has peaks of 4.3 at 2.6 eV, 5.2 at 3.7 eV, 5.5 at 4.3 eV and 5.8 at 5.8 eV.", "Light of 589 nm lies above the direct gap, so the index there is the real part of a complex one, which we haven't tested and which can change fast with the wavelength. The mean index doesn't rise from 656 nm to 486, where it is 2.87 and 2.81, so it has no Abbe number.", "Sunlight (AM1.5G) offers 31.3 mA/cm² above the band gap of 1.44 eV, of which a film 500 nm thick on a mirror, with no reflection at its front, absorbs 27.7. With only the radiative loss of a perfect absorber with that gap, a film's efficiency would be 29.0%.", "Spin–orbit coupling, which is left out, narrows the least direct gap by 0.09 eV, and may move the onsets by as much."]}, "run_times": {"this_property": ["HSE06 single point with band energies (8 atoms, 54 k-points, bands at 8 k-points): 30 s on 16 vCPUs (Intel Xeon).", "r²SCAN+rVV10 single point with independent-particle optics (8 atoms, 54 k-points, 116 bands, k·p interpolation between the k-points): 49 s on 4 vCPUs (Intel Xeon).", "r²SCAN+rVV10 single point with independent-particle optics (8 atoms, 54 k-points, 1 k-point for the optics, 35 empty bands): 30 s on 4 vCPUs (Intel Xeon).", "Together these used 13 vCPU-minutes."]}}